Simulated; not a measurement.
{"formula": "RbK2GaI4", "space_group": "P2/m", "property": "band gap", "method": {"name": "HSE06, without phonons or spin–orbit coupling, but for the values that name the coupling", "program": "dft", "known_error": "In our tests on 31 oxides and halides of Zn, Cd, Ga, In, Ge, Sn or Sb, HSE06's gap was nearly always narrower than the measured one, by 0.55 eV on average."}, "notes": ["The change that spin–orbit coupling makes to the gap is from HSE06 made self-consistent with it.", "Coordinates of k are in the reciprocal axes of the conventional cell."], "structure": {"cell": {"a": 8.542, "b": 4.927, "c": 8.556, "beta": 109.36}, "sites": [["Rb", "1a", 0, 0, 0], ["K", "1e", 0.5, 0.5, 0], ["K", "1g", 0.5, 0, 0.5], ["Ga", "1f", 0, 0.5, 0.5], ["I", "2m", 0.2423, 0, 0.7342], ["I", "2n", 0.2517, 0.5, 0.265]], "relaxed_in": "r²SCAN+rVV10", "starting_structure": "a calculated one from the Alexandria database"}, "values": {"band_gap_eV": 3.92, "gap_type": "indirect", "valence_top_at": "zone-boundary point k = (0, 0.5, 0)", "conduction_bottom_at": "zone-boundary point k = (0, 0, 0.5)", "least_direct_gap_eV": 3.98, "least_direct_gap_at": "zone-boundary point k = (0.5, 0, 0)", "band_gap_with_spin_orbit_eV": 3.83, "least_direct_gap_with_spin_orbit_eV": 3.86}, "ground_state": {"method": "r²SCAN+rVV10", "program": "dft", "energy_above_hull_meV_per_atom": 72, "band_gap_eV": 3.45, "band_gap_with_spin_orbit_eV": 3.37, "magnetic_order": "none"}, "run_times": {"this_property": ["HSE06 single point with band energies, 2 runs (8 atoms): 12 s (16 k-points, bands at 3 k-points) and 12 s (12 k-points, bands at 2 k-points) on 16 vCPUs (Intel Xeon).", "HSE06+SOC single point with band energies (8 atoms, 12 k-points, bands at 2 k-points): 73 s on 16 vCPUs (Intel Xeon).", "Together these used 26 vCPU-minutes."]}}